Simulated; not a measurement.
{"formula": "LaMgAg", "space_group": "P-62m", "property": "optical response and colour of a metal", "method": {"name": "r²SCAN", "program": "dft", "known_error": "In our tests on 21 metals, its reflectance near 633 nm missed the measured one by 4 percentage points in the median, but by 19 to 28 in copper, TiN and AuAl₂, and in an earlier test by 38 in VN."}, "notes": ["The spectrum is that of independent particles, without local fields or spin–orbit coupling. The free electrons' damping isn't calculated, but taken as 0.1 eV. The transitions between bands are smeared by 0.1 eV, and their lifetimes, which would smooth peaks and dips, are left out.", "A reflectance is a flat surface's at normal incidence, and the colour is that of its mirror reflection in daylight. They and ε are means over polarisations. The film is free-standing and has that mean ε, and the sunlight is AM1.5G. The sphere is far smaller than the wavelength, and a value for a range is a mean over photon energy.", "r²SCAN puts the filled d bands of Ag too high, so any transitions from them begin too low, in a true metal by some tenths of an eV. r²SCAN misplaces the f levels of La, so the transitions from or to them are unreliable.", "The lowest plasmon is taken as the first energy at which ε₁ rises through zero with an ε₂ under 2, or under 5 if that zero is sharp. The strongest peak of energy loss can lie far higher. Over 8 eV ε₁ often grazes zero, so the plasmon can be many eV wide, and another zero could have counted. Its energy hasn't been tested against measurement."], "structure": {"cell": {"a": 7.976, "c": 4.301}, "sites": [["La", "3f", 0.4176, 0, 0], ["Mg", "3g", 0.7644, 0, 0.5], ["Ag", "1a", 0, 0, 0], ["Ag", "2d", "1/3", "2/3", 0.5]], "relaxed_in": "r²SCAN", "starting_structure": "a calculated one from the Materials Project"}, "values": {"unscreened_plasma_energy_of_free_electrons_eV": 3.14, "least_unscreened_plasma_energy_over_polarisations_eV": 2.67, "polarisation_of_plasmon_and_onset": "along c", "lowest_plasmon_eV": 10.31, "interband_onset_eV": null, "reflectance_percent": {"450 nm": 55, "550 nm": 62, "633 nm": 64, "650 nm": 65}, "permittivity_at_633_nm": {"ε1": -9.0, "ε2": 14}, "interband_ε2": {"0.5 eV": 95, "0.75 eV": 53, "1 eV": 32, "1.25 eV": 27, "1.5 eV": 25, "2 eV": 14, "3 eV": 7.1, "5 eV": 4.8}, "plasmonic_quality_−ε1/ε2_at_633_nm": 0.65, "colour_CIELAB": {"L*": 82, "a*": 0, "b*": 5, "C*": 5}, "sunlight_absorbed_by_an_opaque_piece_percent": 35, "daylight_through_a_10_nm_film_percent": 33, "width_of_hyperbolic_range_eV": 0.0, "absorption_of_a_small_sphere_in_water_um2_per_um3": {"400 to 700 nm": 26, "700 to 1350 nm": 5.1}, "mean_interband_ε2_from_800_to_2500_nm": 41}, "ground_state": {"method": "r²SCAN", "program": "dft", "energy_above_hull_meV_per_atom": 0, "magnetic_order": "none"}, "notes_on_the_results": {"notes": ["The DFT code found the electrons' ground state again for the spectrum, with its own PAW datasets, at the structure that an earlier build had relaxed. The spectrum's ε₁ includes, at each photon energy, the part from the empty bands above those that are summed, and from the atoms' cores where their datasets allow that.", "The free electrons' plasma energy is 3.14 eV (2.7 across c and 3.9 along c). The plasmon is given for light polarised along c, where the crystal conducts best. With the transitions between bands, the lowest plasmon lies at 10.31 eV, where that polarisation's ε₁ rises through zero and ε₂, with the free electrons' part, is 0.84.", "Up to 8 eV, the mean ε₂ of the transitions between bands has a local peak of 5.8 at 5.6 eV. For light polarised along c, the ε₂ of the transitions between bands is already over 1 at 0.3 eV, the lowest energy that is looked at, so no onset is given. A clear window, in which it stays under 1 just above the plasmon, is looked for only where the plasmon lies under 5 eV.", "At 633 nm, depending on the polarisation, it reflects 65% across c and 61% along c, a contrast of 4 points.", "Between 0.5 and 5 eV, a small sphere of it in water absorbs with its most prominent peak at 3.87 eV, where its cross-section for each volume is 94 μm² per μm³ and ε is −2.5 + 4.1i for the polarisation that absorbs most. The sphere's plasmon needs ε₁ near −3.5 and a small ε₂.", "From 5.04 eV to 5.31 eV, ε₁ is negative for one polarisation and positive for another, and that is the widest of several such stretches. But to count as hyperbolic it has to be larger in size than ε₂ in both, and no such range is 0.05 eV wide. Within that stretch it comes nearest at 5.16 eV, where ε is 0.27 + 4.7i across c and −1.4 + 6.0i along c.", "ε₁ only grazes zero at the plasmon of 10.31 eV, so a small change in ε₁ would remove that crossing. At energies just above the plasmon it stays under 0.01, and it turns negative again at 10.38 eV. Its widest positive stretch after that is from 10.99 eV to 20.39 eV."]}, "run_times": {"this_property": ["r²SCAN single point with independent-particle optics (9 atoms, 360 k-points, 104 empty bands, k·p interpolation between the k-points): 50 s on 16 vCPUs (Intel Xeon)."]}}